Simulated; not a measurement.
{"film": "amorphous silicon oxycarbide with 9% C and no H", "guest": "Rb", "method": "Plane-wave PAW DFT in our DFT code, at Γ, in fixed periodic cells with one added atom of the guest. Many starts were proposed by a learned potential, and r²SCAN found every structure here, with a cutoff of 330 eV, coarse grids and a held total spin. Energies are single points at those structures, with a free spin and the program's search for lower electronic states, in r²SCAN, r²SCAN+rVV10 and PBEsol at 570 eV, and in HSE06 and DD-PBE0 at 510 eV. (The cutoffs are smooth, and the program's warnings quote their upper ends, 10% higher.) Another method may prefer another site, spin or path than r²SCAN's. DD-PBE0 is PBE0 with 1/ε∞ of exact exchange, here 0.39. A full shell with a wide gap was tested for a magnetic state only in r²SCAN. There is no spin–orbit coupling, and no thermal or zero-point term. A cell's highest filled and lowest empty Kohn–Sham levels are given where they lie at the guest, shifted for its images, which can put them outside the gap.", "cells": "The film is modelled by 5 periodic cells, with no surface, which were chosen from 12 for a low energy and a wide gap. Each was built from chosen groups, with no dangling bond, by Wooten, Winer and Weaire's bond switching on our own rough springs, at a chosen 2.3 g/cm³, so its chemistry is assumed, and a deposited film has more defects. The learned potential PET-MAD-S 1.6 then relaxed each, with or without a brief anneal, and kept whichever of 50 or more local disturbances lowered it, and r²SCAN+rVV10 relaxed it to zero stress. This record uses 3 of them.", "check_against_measurements": "We found no measured energy of solution or charge level to check these against. Ten ions' bonds in silica, two silicate glasses and As₂Se₃ were a mean of 3.7% from those in X-ray absorption, and mostly too long, which missed our mark of 3%. The measured ions have compensating charges nearby, which these lack, and six are in a glass of another composition.", "known_errors": "Cells scatter by a median 0.14 eV, and in 10 trials another seed's first search moved the stablest energy by a mean of 0.15 eV (each about 6% of a typical one), and at worst by 0.65 eV. In cells four times as large, 9 energies at charge +1 moved by a mean of 0.02 eV (about 1%), 16 at +2 by 0.10 eV (2%), and 10 at higher charges by 0.25 eV (5%), and at worst by 0.53 eV. About a tenth of charged sites have a potential that is centred away from the guest, and can be further off. VASP's r²SCAN, at the same structures, differed from 21 energies of solution by a mean of 0.04 eV (1.5%). A search twice as hard found a site over 0.1 eV lower for 16 of 81 charges, and ended that much higher for 3. Real films have rarer and deeper sites, and other defects, than a few small cells do, and their density may differ.", "film_alone": {"atoms_in_a_cell": {"Si": 42, "C": 10, "O": 64}, "density_g_per_cm3": 2.38, "r²SCAN_permittivity_at_Γ_as_a_median_of_three_cells": {"static": 4.67, "optical": 2.57}, "gap_at_Γ_eV": {"r²SCAN": 5.34, "r²SCAN+rVV10": 5.29, "PBEsol": 4.69, "HSE06": 6.15, "DD-PBE0": 8.11}}, "definitions": "An energy of solution is that of moving one atom from its own crystal (bcc Rb, relaxed in each semilocal method on a dense mesh), or from the vacuum, to the lowest site found in a cell. Any electrons go to or from the middle of that method's gap. A real contact sets another Fermi level, and each eV higher adds the charge × 1 eV, so a negative energy needn't mean that the metal dissolves. A charge is the whole cell's, and needn't be the guest's oxidation state. Its images are corrected by Kumagai and Oba's scheme. Charges from 0 to +1 were tried. A learned potential relaxed over 100 starts in a cell, in its voids and its bonds, and at each charge r²SCAN relaxed the lowest few and some others. The guest replaces no atom, so a slow reaction with the film could end lower. A charge has values only if r²SCAN leaves no loose electron, hole or spin in the film in at least half of the cells, though the film's own bonds may take up or give a pair of electrons. A level under 0 or over the gap lies in a band. Two of the film's atoms count as bonded up to 0.33 Å over their covalent radii's sum, unless both are Si, Ge, B or P and they share two or more N, O or C neighbours. A bond is listed as broken or made only if their distance also changes by over 0.5 Å, and a metal's contacts with metals, Si or Ge aren't listed.", "stablest_charge_at_mid-gap": {"r²SCAN": "+1", "r²SCAN+rVV10": "+1", "PBEsol": "+1", "HSE06": "+1", "DD-PBE0": "+1"}, "its_mean_energy_of_solution_eV": {"from_its_crystal": {"r²SCAN": -2.48, "r²SCAN+rVV10": -2.68, "PBEsol": -2.32}, "from_the_free_atom": {"r²SCAN": -3.22, "r²SCAN+rVV10": -3.51, "PBEsol": -3.15, "HSE06": -3.16, "DD-PBE0": -3.31}}, "references'_moments_μB": {"the_free_atom": 1.0}, "methods_agree_on": {"the_sign_from_its_crystal": true, "the_sign_from_the_free_atom": true}, "by_charge": {"+1": {"mean_from_its_crystal_eV": {"r²SCAN": -2.48, "r²SCAN+rVV10": -2.68, "PBEsol": -2.32}, "mean_from_the_free_atom_eV": {"r²SCAN": -3.22, "r²SCAN+rVV10": -3.51, "PBEsol": -3.15, "HSE06": -3.16, "DD-PBE0": -3.31}, "r²SCAN_lowest_sites": {"cell 1": {"from_its_crystal_eV": -2.42, "charge_correction_in_that_eV": 0.46, "film's_bonds_changed": "none", "neighbours_Å": "O 3.02, O 3.10, O 3.10, O 3.12, O 3.15, O 3.39", "guest's_Bader_charge_e": 0.94, "cell's_moment_μB": 0, "atoms_within_3.6_Å_of_the_guest_xyz": "O 2.57 0.62 -1.46; O -1.53 -0.06 -2.69; O -2.77 1.09 -0.88; O -1.06 -2.36 -1.76; O -0.66 -3.01 0.63; O 1.67 -1.45 -2.57"}, "cell 2": {"from_its_crystal_eV": -2.29, "charge_correction_in_that_eV": 0.44, "film's_bonds_changed": "none", "neighbours_Å": "O 2.96, O 2.97, O 3.02", "guest's_Bader_charge_e": 0.95, "cell's_moment_μB": 0, "atoms_within_3.6_Å_of_the_guest_xyz": "O -1.60 -1.79 1.74; O 2.41 0.22 1.73; O 0.30 1.11 2.79; O 2.90 -0.80 -1.85; O 3.30 1.27 -0.51"}, "cell 3": {"from_its_crystal_eV": -2.73, "charge_correction_in_that_eV": 0.39, "film's_bonds_changed": "none", "neighbours_Å": "O 2.93, O 2.95, O 2.97, O 3.10, O 3.16, O 3.17, O 3.17, O 3.17, O 3.38, O 3.45", "guest's_Bader_charge_e": 0.92, "cell's_moment_μB": 0, "atoms_within_3.6_Å_of_the_guest_xyz": "O 2.07 -0.29 -2.05; O -1.16 -0.11 2.71; O -2.46 -0.02 -1.67; O -0.30 -1.03 -2.91; O 1.74 2.40 1.08; O -0.50 1.83 -2.53; O 0.87 -1.72 2.51; O 1.67 2.24 -1.51; O 1.26 0.69 3.06; O -0.71 -3.18 1.13; Si 0.27 -0.51 3.43; O -2.32 2.56 0.69"}}}}, "charges_with_no_value": {"0": "In r²SCAN an electron lies in the film, away from the guest, in most or all of the cells."}, "run_times": ["the guest's starting places, by geometry alone, 3 runs: 10 to 15 s each on 4 vCPUs (AMD EPYC 9755).", "relaxations with a learned potential, and not DFT, 12 runs (117 atoms): 4 to 36 s each on one shared H100.", "relaxations at each charge, in r²SCAN at the searches' cutoff, in our DFT code, 3 runs (117 atoms): 34 to 49 s each on one H100.", "single points in r²SCAN, then r²SCAN+rVV10, then PBEsol, with the search for lower states, in our DFT code, 6 runs (116 to 117 atoms): 46 to 130 s each on 8 vCPUs (AMD EPYC, AMD EPYC 9755).", "single points in HSE06, then DD-PBE0, with the search for lower states, in our DFT code, 3 runs (116 atoms): 15 to 24 s each on one H200.", "relaxations of the film with the guest taken out, in r²SCAN at the searches' cutoff, in our DFT code, 3 runs (116 atoms): 46 to 47 s each on 4 vCPUs (AMD EPYC 9755).", "single points in HSE06, then DD-PBE0, with the search for lower states, in our DFT code, 2 runs (117 atoms): 16 to 17 s each on one H100.", "single points in HSE06, then DD-PBE0, with the search for lower states, in our DFT code (117 atoms): 226 s on 16 vCPUs (AMD EPYC 9755).", "the free atom in r²SCAN, in our DFT code (1 atoms): 24 s on 8 vCPUs (AMD EPYC).", "the free atom in r²SCAN+rVV10, in our DFT code (1 atoms): 31 s on 8 vCPUs (AMD EPYC).", "the free atom in PBEsol, in our DFT code (1 atoms): 10 s on 8 vCPUs (AMD EPYC).", "the free atom in HSE06, in our DFT code (1 atoms): 27 s on 8 vCPUs (AMD EPYC).", "the free atom in DD-PBE0, in our DFT code (1 atoms): 109 s on 8 vCPUs (AMD EPYC 9755).", "the guest's own crystal, relaxed in r²SCAN, in our DFT code (1 atoms): 12 s on 8 vCPUs (AMD EPYC).", "the guest's own crystal, relaxed in r²SCAN+rVV10, in our DFT code (1 atoms): 15 s on 8 vCPUs (AMD EPYC).", "the guest's own crystal, relaxed in PBEsol, in our DFT code (1 atoms): 9 s on 8 vCPUs (AMD EPYC)."]}